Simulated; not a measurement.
{"formula": "TlSnVF6", "space_group": "P1", "property": "relaxed structure and formation energy", "method": {"name": "r²SCAN+U (U = 1 eV on V)", "program": "our DFT code", "known_error": "On oxides and halides with a U in our tests, it missed measured formation enthalpies by 0.03 eV per atom and volumes by 1% on average. Its competing phases and elements may have used any of our builds. Put on one zero, their energies agreed within 0.13 meV per atom in nine of ten, but about one magnetic run in fifty ended in another state."}, "notes": ["The values with spin–orbit coupling rest on a further run, with no atom moved and the spins started along c. All the others leave it out. In our tests on six compounds, our DFT code and VASP differed by 0.01 eV per atom on average in the coupling's effect on the formation energy.", "The hull is built from a list of measured and predicted phases of these elements, in the same method. Most of those were relaxed by a learned potential and then loosely by DFT, which in a few left the potential's cell as it was.", "The energies of the metals with a U, and of O₂, F₂ and Cl₂, each have a shift that is fitted to measured formation enthalpies.", "In our tests on fluorides of Cr and Co, the method favoured the metal's higher valence by about 0.2 eV per metal atom, which bears on the energy above the hull.", "A label such as F1 counts that element's sites, in the structure's order.", "Our list of phases has no other structure of this formula, so none was compared.", "In our tests on five chlorides and bromides, the gap in r²SCAN with a U was up to 1.5 eV too narrow. We have tested no fluoride, whose gap may be several eV too narrow.", "r²SCAN+U can choose the wrong magnetic order, or give one to a crystal that really has none."], "caution": "Some of these results are doubtful; see the notes after them.", "structure": {"cell": {"a": 5.052, "b": 5.766, "c": 5.699, "alpha": 116.87, "beta": 89.54, "gamma": 90.41}, "sites": [["Tl", "1a", 0, 0, 0], ["Sn", "1a", 0.4955, 0.3336, 0.6454], ["V", "1a", 0.596, 0.669, 0.3522], ["F", "1a", 0.334, 0.8214, 0.2425], ["F", "1a", 0.4307, 0.7838, 0.6924], ["F", "1a", 0.4137, 0.3285, 0.2529], ["F", "1a", 0.7825, 0.0162, 0.4874], ["F", "1a", 0.7806, 0.5294, 0.0216], ["F", "1a", 0.8263, 0.5013, 0.5147]], "relaxed_in": "r²SCAN+U (U = 1 eV on V)", "before_relaxation": {"source": "a calculated one from the Alexandria database", "space_group": "P1", "cell": {"a": 5.301, "b": 5.9, "c": 5.902, "alpha": 118.25, "beta": 90.37, "gamma": 90.08}, "sites": [["Tl", "1a", 0, 0, 0], ["Sn", "1a", 0.4903, 0.3271, 0.6562], ["V", "1a", 0.5651, 0.6651, 0.3364], ["F", "1a", 0.35, 0.749, 0.124], ["F", "1a", 0.3718, 0.8739, 0.6419], ["F", "1a", 0.3775, 0.3416, 0.2695], ["F", "1a", 0.7575, 0.008, 0.4463], ["F", "1a", 0.7634, 0.4628, 0.0187], ["F", "1a", 0.7726, 0.554, 0.5541]]}}, "values": {"formation_energy_eV_per_atom": -2.651, "energy_above_hull_meV_per_atom": 42, "band_gap_eV": 1.83, "gap_is_direct": false, "least_direct_gap_eV": 1.91, "density_g_per_cm3": 5.47, "volume_Å3_per_atom": 16.46, "magnetic_order": "ferromagnetic", "kind_of_order_is_decided_in_this_method": false, "net_moment_μB_per_formula_unit": 2.0, "formation_energy_with_spin_orbit_eV_per_atom": -2.624, "band_gap_with_spin_orbit_eV": 1.82, "dimensions_of_bonding": 3, "is_polar": true, "nearest_neighbours_Å": {"V–F": 1.85, "Sn–F": 2.19, "Tl–F": 2.68}, "neighbours": {"Tl": "9 F at 2.68 to 3.20 Å [1 more F at 3.31 Å]", "Sn": "5 F at 2.19 to 2.51 Å [1 more F at 2.92 Å]", "V": "6 F at 1.85 to 2.02 Å [VF₆ octahedron, angles 77 to 99°]", "F1": "1 V at 1.85 Å and 1 Tl at 2.68 Å (V–F–Tl 170°)", "F2 and F3": "1 V at 1.93 to 2.00 Å, 1 Sn at 2.27 to 2.51 Å and 1 Tl at 2.71 to 2.75 Å", "F4, F5 and F6": "1 V at 1.92 to 2.02 Å, 1 Sn at 2.19 to 2.40 Å (V–F–Sn 95 to 114°) and 2 Tl at 2.94 to 3.20 Å"}, "shortest_distances_of_other_pairs_Å": {"Sn–V": 3.11, "Tl–V": 3.89}, "lowest_mixture_of_other_formulas": [{"formula": "TlVF4", "space_group": "C2/c", "share_of_atoms": 0.667, "formation_energy_eV_per_atom": -2.828, "structure_is_by_analogy": true}, {"formula": "SnF2", "space_group": "Pbcn", "share_of_atoms": 0.333, "formation_energy_eV_per_atom": -2.42, "structure_is_from": "our own calculations"}], "energy_above_that_mixture_meV_per_atom": 42}, "notes_on_the_results": {"notes": ["DFT reaches this structure both by itself and after a learned potential has taken the relaxation's first steps. No distortion of lower symmetry was looked for, except any that an order of spins or orbitals brings, so the crystal may be unstable against one.", "Another state ties with parallel spins, which are shown by convention.", "The lowest orders that were compared lie within 1 meV per magnetic atom of each other, so in this method the crystal would order only below about 10 K, if at all, unless other pairs of spins couple more strongly.", "The crystal's relaxation moved far from the starting structure.", "Through its 9 F, Tl shares edges with 3 Sn and 3 V, and corners with 6 Tl, 2 Sn and 3 V. Through its 5 F, Sn shares a face with 1 V, edges with 3 Tl, and corners with 2 Tl and 2 V. Through its 6 F, V shares a face with 1 Sn, edges with 3 Tl, and corners with 3 Tl and 2 Sn.", "The formation energy is relative to hcp Tl, grey Sn, V's fitted energy and F₂'s fitted energy.", "The SnF₂ in the mixture lies 4 meV per atom below a measured form, which is in space group C2/c (COD 1523455).", "The magnetic order is undecided, since the lowest states are too close to rank with confidence.", "The gap depends on the order: in r²SCAN+U and on the same k-points, another state, with opposed spins and no net moment, has a gap that is 0.06 eV wider.", "Occupations of the d shells' natural orbitals, out of 1 for each spin, with U = 1 eV on V: V, majority 0.99 × 2, 0.23, 0.17, 0.12 and minority 0.19, 0.16, 0.10, 0.07 × 2.", "The electrons with a U may settle in several states, and this is the lowest that a search found in this cell.", "The band gap is indirect, from a point near k = (0.36, −0.39, 0.52) to Γ. Both edges of the gap belong to the majority spin. The least direct gap within one spin lies at the zone-boundary point k = (0.5, −0.5, 0.5). Here k is in the reciprocal axes of the conventional cell."]}, "run_times": {"relaxation_and_ground_state": ["The learned potential PET-OMat, first guess at the structure, which DFT may not use (9 atoms): 9 s on 4 vCPUs (Intel Xeon).", "Our DFT code, r²SCAN+U single point, 18 runs: from 15 s (9 atoms, 48 k-points, light settings) to 53 s (9 atoms, 4×4×4 k-mesh, spin-polarised) on 4 vCPUs (Intel Xeon), summing to 9.3 min.", "Our DFT code, r²SCAN+U search for the lowest filling of the orbitals, 3 runs (9 atoms, 3×3×3 k-mesh, spin-polarised, light settings): 22 to 76 s each on 4 vCPUs (Intel Xeon), summing to 2.7 min.", "Our DFT code, r²SCAN+U relaxation, 6 runs (spin-polarised): from 10 s (9 atoms, 48 k-points, 8 steps) to 1.8 min (18 atoms, 144 k-points, 2 steps) on 16 vCPUs, summing to 4.2 min.", "Our DFT code, r²SCAN+U single point with band energies, 2 runs (9 atoms, 288 k-points, spin-polarised): 40 s (bands at 31 k-points) and 43 s (bands at 203 k-points) on 16 vCPUs (Intel Xeon).", "Our DFT code, r²SCAN+U single point with band energies (9 atoms, 48 k-points, bands at 18 k-points, spin-polarised): 33 s on 4 vCPUs (Intel Xeon).", "Our DFT code, r²SCAN+U+SOC single point with band energies (9 atoms, 48 k-points, bands at 18 k-points): 27 s on 16 vCPUs (Intel Xeon).", "Together these used 2.5 vCPU-hours."]}}